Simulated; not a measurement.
{"formula": "Hf3NiIr2GaAl2", "space_group": "Amm2", "property": "optical response and colour of a metal", "method": {"name": "r²SCAN", "program": "dft", "known_error": "In our tests on 21 metals, its reflectance near 633 nm missed the measured one by 4 percentage points in the median, but by 19 to 28 in copper, TiN and AuAl₂, and in an earlier test by 38 in VN."}, "notes": ["The spectrum is that of independent particles, without local fields or spin–orbit coupling. The free electrons' damping isn't calculated, but taken as 0.1 eV. The transitions between bands are smeared by 0.1 eV, and their lifetimes, which would smooth peaks and dips, are left out.", "A reflectance is a flat surface's at normal incidence, and the colour is that of its mirror reflection in daylight. They and ε are means over polarisations. The film is free-standing and has that mean ε, and the sunlight is AM1.5G. The sphere is far smaller than the wavelength, and a value for a range is a mean over photon energy.", "The lowest plasmon is taken as the first energy at which ε₁ rises through zero with an ε₂ under 2, or under 5 if that zero is sharp. The strongest peak of energy loss can lie far higher. Over 8 eV ε₁ often grazes zero, so the plasmon can be many eV wide, and another zero could have counted. Its energy hasn't been tested against measurement."], "values": {"unscreened_plasma_energy_of_free_electrons_eV": 2.03, "least_unscreened_plasma_energy_over_polarisations_eV": 1.05, "polarisation_of_plasmon_and_onset": "along a", "lowest_plasmon_eV": 17.54, "interband_onset_eV": null, "reflectance_percent": {"450 nm": 50, "550 nm": 47, "633 nm": 54, "650 nm": 55}, "permittivity_at_633_nm": {"ε1": 3.4, "ε2": 24}, "interband_ε2": {"0.5 eV": 24, "0.75 eV": 20, "1 eV": 25, "1.25 eV": 33, "1.5 eV": 37, "2 eV": 22, "3 eV": 19, "5 eV": 14}, "colour_CIELAB": {"L*": 75, "a*": 4, "b*": -1, "C*": 4}, "sunlight_absorbed_by_an_opaque_piece_percent": 46, "daylight_through_a_10_nm_film_percent": 23, "width_of_hyperbolic_range_eV": 0.0, "absorption_of_a_small_sphere_in_water_um2_per_um3": {"400 to 700 nm": 11, "700 to 1350 nm": 3.2}, "mean_interband_ε2_from_800_to_2500_nm": 28}, "structure": {"cell": {"a": 3.234, "b": 12.514, "c": 7.277}, "sites": [["Hf", "2a", 0, 0, 0], ["Hf", "4d", 0, 0.1952, 0.4051], ["Ni", "2a", 0, 0, 0.602], ["Ir", "4e", 0.5, 0.1689, 0.099], ["Ga", "2b", 0.5, 0, 0.3443], ["Al", "4e", 0.5, 0.1272, 0.7319]], "relaxed_in": "r²SCAN", "starting_structure": "a calculated one from the Open Quantum Materials Database"}, "ground_state": {"method": "r²SCAN", "program": "dft", "energy_above_hull_meV_per_atom": 10, "magnetic_order": "none"}, "notes_on_the_results": {"notes": ["The free electrons' plasma energy is 2.03 eV (3.2 along a, 1.1 along b and 1.1 along c). The plasmon is given for light polarised along a, where the crystal conducts best. That polarisation's ε₁ first rises through zero at 0.62 eV, but with an ε₂ of 39 that is too damped to count as a plasmon. The lowest zero that is sharp, or has little loss, is the plasmon at 17.54 eV.", "Up to 8 eV, the mean ε₂ of the transitions between bands has a local peak of 41 at 1.4 eV. For light polarised along a, the ε₂ of the transitions between bands is already over 1 at 0.3 eV, the lowest energy that is looked at, so no onset is given. A clear window, in which it stays under 1 just above the plasmon, is looked for only where the plasmon lies under 5 eV.", "At 633 nm, depending on the polarisation, it reflects 51% along a, 56% along b and 55% along c, a contrast of 5 points.", "The absorption of a small sphere of it in water has no strong, clear peak between 0.5 and 5 eV, but rises to 38 μm² per μm³ by 5 eV. The sphere's plasmon needs ε₁ near −3.5 and a small ε₂.", "From 4.31 eV to 4.98 eV, ε₁ is negative for one polarisation and positive for another, and that is the widest of several such stretches. But to count as hyperbolic it has to be larger in size than ε₂ in both, and no such range is 0.05 eV wide. Within that stretch it comes nearest at 4.63 eV, where ε is 2.8 + 13i along a, −2.6 + 12i along b and −0.34 + 12i along c."]}, "run_times": {"this_property": ["r²SCAN single point with independent-particle optics (9 atoms, 420 k-points, 210-point k-mesh for the optics, 151 bands, k·p interpolation between the k-points): 2.7 min on 4 vCPUs (AMD EPYC)."]}}